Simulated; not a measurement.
{"formula": "MnPO4", "space_group": "C2/c", "property": "electric field gradients and quadrupole couplings", "method": {"name": "r²SCAN+U (U = 1.7 eV on Mn)", "program": "dft", "known_error": "In our tests on 74 crystals, none a known magnet or with a U, 83 quadrupole couplings lay typically 10% from the measured ones, but small ones can be far off, and in four salts with nearly degenerate d orbitals Fe's Mössbauer splittings were mostly 1.6 to 3 times too large."}, "notes": ["The gradients are for atoms at rest. Vzz is the tensor's principal value of largest size. A coupling is the size of eQVzz/h, for the isotope's tabulated quadrupole moment Q (Stone, IAEA, INDC(NDS)-0833, 2021). A site's number counts its element's sites in the structure's order.", "The gradients are those of the magnetic state, whose order, uneven filling of the orbitals or slight distortion can give a site a gradient or an asymmetry that the structure's symmetry forbids. Where it makes a site's atoms differ, the largest is given. An NQR line leaves out the hyperfine field of that order, which would split it.", "The remaining notes are on the crystal's structure and ground state.", "In our tests on oxides, the gap in r²SCAN with a U missed measured ones by 0.5 eV on average, and was about as often too wide as too narrow.", "r²SCAN+U can choose the wrong magnetic order, or give one to a crystal that really has none."], "caution": "Some of these results are doubtful; see the notes after them.", "structure": {"cell": {"a": 11.783, "b": 11.862, "c": 6.796, "beta": 118.4}, "sites": [["Mn", "4e", 0, 0.2248, 0.25], ["Mn", "8f", 0.2208, 0.3416, 0.1339], ["P", "4e", 0, 0.7973, 0.25], ["P", "8f", 0.2314, 0.3868, 0.6144], ["O", "8f", 0.0462, 0.2779, 0.9617], ["O", "8f", 0.1048, 0.1245, 0.7551], ["O", "8f", 0.1294, 0.1103, 0.3471], ["O", "8f", 0.1448, 0.3316, 0.3825], ["O", "8f", 0.1789, 0.4964, 0.1138], ["O", "8f", 0.2238, 0.3151, 0.7996]], "relaxed_in": "r²SCAN+U (U = 1.7 eV on Mn)", "starting_structure": "a calculated one from the Materials Project"}, "values": {"sites": {"Mn1": {"Vzz_1e21_V_per_m2": 1.71, "asymmetry": 0.97, "Vzz_axis": "along b", "isotope": "55Mn", "quadrupole_coupling_size_MHz": 13.6, "highest_NQR_line_MHz": 3.62}, "Mn2": {"Vzz_1e21_V_per_m2": 1.94, "asymmetry": 0.1, "Vzz_axis": "at 66° to its shortest bond (to O)", "isotope": "55Mn", "quadrupole_coupling_size_MHz": 15.5, "highest_NQR_line_MHz": 4.64}, "P1": {"Vzz_1e21_V_per_m2": -1.04, "asymmetry": 0.43}, "P2": {"Vzz_1e21_V_per_m2": -1.82, "asymmetry": 0.81}, "O1": {"Vzz_1e21_V_per_m2": 9.31, "asymmetry": 0.7, "isotope": "17O", "quadrupole_coupling_size_MHz": 5.76, "highest_NQR_line_MHz": 1.6}, "O2": {"Vzz_1e21_V_per_m2": 10.1, "asymmetry": 0.47, "isotope": "17O", "quadrupole_coupling_size_MHz": 6.26, "highest_NQR_line_MHz": 1.81}, "O3": {"Vzz_1e21_V_per_m2": 10.5, "asymmetry": 0.3, "isotope": "17O", "quadrupole_coupling_size_MHz": 6.51, "highest_NQR_line_MHz": 1.92}, "O4": {"Vzz_1e21_V_per_m2": 10.1, "asymmetry": 0.75, "isotope": "17O", "quadrupole_coupling_size_MHz": 6.26, "highest_NQR_line_MHz": 1.73}, "O5": {"Vzz_1e21_V_per_m2": 10.6, "asymmetry": 0.28, "isotope": "17O", "quadrupole_coupling_size_MHz": 6.56, "highest_NQR_line_MHz": 1.94}, "O6": {"Vzz_1e21_V_per_m2": 10.4, "asymmetry": 0.88, "isotope": "17O", "quadrupole_coupling_size_MHz": 6.41, "highest_NQR_line_MHz": 1.73}}}, "ground_state": {"method": "r²SCAN+U", "program": "dft", "energy_above_hull_meV_per_atom": 37, "magnetic_order": "antiferromagnetic"}, "notes_on_the_results": {"notes": ["By Löwdin's projections, Mn1's d orbitals hold 4.94 electrons, and dxy + dx²−y² − (dxz + dyz)/2 − dz² is +0.22, with z along the axis of Vzz; Mn2's d orbitals hold 4.96 electrons, and dxy + dx²−y² − (dxz + dyz)/2 − dz² is +0.13, with z along the axis of Vzz. These counts move charge from anions to cations, so they compare only between sites with like neighbours, and to about 0.03 electron. A positive imbalance makes Vzz more positive, but uneven p orbitals, which aren't counted, often outweigh it.", "Where the asymmetry is near 1, Vzz's sign and axis say little.", "The remaining notes are on the crystal's structure and ground state.", "The crystal lies 37 meV per atom above another structure of this formula, one built by analogy with a form of MnAsO₄, in space group P2_1/c.", "The electrons with a U may settle in several states, and this is the lowest that a search found in this cell."]}, "run_times": {"this_property": ["r²SCAN+U single point with electric field gradients (72 atoms, 48 k-points, spin-polarised): 2.9 min on 16 vCPUs (Intel Xeon).", "r²SCAN+U single point (72 atoms, 48 k-points, spin-polarised): 3.7 min on 16 vCPUs (Intel Xeon).", "Together these used 1.8 vCPU-hours."]}}